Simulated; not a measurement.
{"formula": "FeCu2Zn8", "space_group": "C2/m", "property": "plasma frequency and Fermi velocity", "method": {"name": "r²SCAN", "program": "The DFT code and BoltzTraP2 26.3.1", "known_error": "In our tests on 28 metals, its plasma frequencies missed the measured ones by 13% in the median and were mostly too high, most of all in the magnets Fe and FeSn, at 1.7 and 2.6 times the measured."}, "notes": ["BoltzTraP2 interpolated the bands from 4446 irreducible k-points. The sums over the Fermi surface are at 300 K, without spin–orbit coupling. The plasma frequency is Drude's, unscreened. All electrons are taken to have one mean free path λ, which isn't calculated. Correlations that make electrons heavier are left out.", "These are the figures of the magnetic order that is given, and can change much with that order.", "The remaining notes are on the crystal's structure and ground state.", "r²SCAN puts the magnetic metals Cr, Fe and Co too low in energy beside many of their compounds, so one that has been made can seem unstable, most of all where that element is among its competing phases.", "r²SCAN can give a metal moments that are too large, or that the real one lacks, and can choose the wrong order."], "structure": {"cell": {"a": 13.447, "b": 3.755, "c": 5.917, "beta": 105.62}, "sites": [["Fe", "2a", 0, 0, 0], ["Cu", "4i", 0.2688, 0, 0.3596], ["Zn", "4i", 0.0945, 0, 0.4605], ["Zn", "4i", 0.1819, 0, 0.9099], ["Zn", "4i", 0.3631, 0, 0.8111], ["Zn", "4i", 0.4531, 0, 0.2646]], "relaxed_in": "r²SCAN", "starting_structure": "a calculated one from the Alexandria database"}, "values": {"plasma_frequency_eV": 4.7, "rms_fermi_velocity_1e5_m_per_s": 6.73, "resistivity_times_mean_free_path_1e-16_ohm_m2": 15.8, "lowest_plasma_frequency_eV": 3.62, "highest_plasma_frequency_eV": 5.28, "resistivity_times_mean_free_path_along_best_axis_1e-16_ohm_m2": 13.3, "resistivity_times_mean_free_path_along_worst_axis_1e-16_ohm_m2": 24.5}, "ground_state": {"method": "r²SCAN", "program": "dft", "energy_above_hull_meV_per_atom": 38, "magnetic_order": "antiferromagnetic"}, "notes_on_the_results": {"notes": ["The plasma frequency is 5.28 eV along b, 5.04 at 27° from [101] and 3.62 at 17° from [10−1], with a root mean square of 4.70. On their own k-mesh, these sums have 0.24 states per eV and atom at the Fermi level.", "The resistivity times λ is 13.3 × 10⁻¹⁶ Ω m² along b, 13.7 at 28° from [101] and 24.5 at 15° from [10−1], with a harmonic mean of 15.8."]}, "run_times": {"this_property": ["r²SCAN single point with band energies, 22 runs (22 atoms, 400 k-points, spin-polarised): from 50 s (bands at 69 k-points) to 2.6 min (bands at 320 k-points) on 16 vCPUs (AMD EPYC), summing to 41 min.", "BoltzTraP2, band interpolation and Boltzmann transport, 4 runs (22 atoms): from 6 s (18 bands, 69 irreducible k-points) to 23 s (20 bands, 1,528 irreducible k-points) on 4 vCPUs (AMD EPYC), summing to 47 s.", "BoltzTraP2, band interpolation and Boltzmann transport (22 atoms, 20 bands, 4,446 irreducible k-points): 1.9 min on 32 vCPUs (AMD EPYC).", "Together these used 12 vCPU-hours."]}}